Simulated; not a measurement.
{"formula": "Hf2VB2", "space_group": "P4/mbm", "property": "magnetic ground state among collinear orders", "method": {"name": "r²SCAN", "program": "dft", "known_error": "On metals of V to Ni other than oxides and halides in our tests, it told rightly whether a magnet has a net moment or is an antiferromagnet in 82 of 96, made strong magnets' net moments 14% too large on average, and gave moments to 13 of 22 that have no magnetic order. Its competing phases and elements may have used any of our builds. Put on one zero, their energies agreed within 0.13 meV per atom in nine of ten, but about one magnetic run in fifty ended in another state."}, "notes": ["The moments are spins alone, and a site's is that within a sphere whose radius is about 0.4 of its atom's shortest bond.", "The values with spin–orbit coupling rest on a further run, with no atom moved and the spins started along c. All the others leave it out.", "Plain r²SCAN's moments in the antiferromagnetic metals that we tested were about right where the measured ones are large, but 1 to 2 μB too high where those are about 2 μB or less. Plain r²SCAN also gives moments, small or large, to many metals that have no magnetic order."], "caution": "Some of these results are doubtful; see the notes after them.", "values": {"magnetic_order": "antiferromagnetic", "kind_of_order_is_decided_in_this_method": true, "net_moment_μB_per_formula_unit": 0.0, "site_moments_μB": {"V": [1.88, -1.88], "B": [0.04, -0.04]}, "with_spin_orbit": {"sizes_of_spin_moments_μB": {"V": 1.88}}, "without_it_on_the_same_k_points": {"sizes_of_spin_moments_μB": {"V": 1.88}}, "list_of_orders": [{"order": "the ground state's order (spins opposed in all of the V–V pairs at 3.42 Å, none at 4.39 Å and none at 6.21 Å)", "energy_meV_per_magnetic_atom": -79}, {"order": "spins opposed in half of the V–V pairs at 3.42 Å, none at 4.39 Å and none at 6.21 Å", "energy_meV_per_magnetic_atom": -73}, {"order": "spins opposed in all of the V–V pairs at 3.42 Å, all at 4.39 Å and none at 6.21 Å", "energy_meV_per_magnetic_atom": -71}, {"order": "spins opposed in all of the V–V pairs at 3.42 Å, half at 4.39 Å and half at 6.21 Å", "energy_meV_per_magnetic_atom": -62}, {"order": "parallel spins", "energy_meV_per_magnetic_atom": 0}]}, "structure": {"cell": {"a": 6.222, "c": 3.417}, "sites": [["Hf", "4g", 0.1808, 0.6808, 0], ["V", "2b", 0, 0, 0.5], ["B", "4h", 0.3954, 0.8954, 0.5]], "relaxed_in": "r²SCAN", "starting_structure": "a calculated one from the Alexandria database"}, "ground_state": {"method": "r²SCAN", "program": "dft", "energy_above_hull_meV_per_atom": 15}, "notes_on_the_results": {"notes": ["By their coarse meshes of k-points, the list's energies can be several meV off.", "Spins are opposed in all of the V–V pairs at 3.42 Å and in none at 4.40 Å. The spins form alternating (001) layers, 3.4 Å apart.", "This is the lowest state found from ten collinear starts. The list's distances and energies, per V, are from rougher runs with fewer k-points, on the structure relaxed from parallel spins. With the two compared states relaxed and with the full k-points, this state lies 81 meV per V below parallel spins. The list leaves out further states, from −53 up.", "By our own fit to the orders' energies, the couplings compete. So a non-collinear order, which this search leaves out, is likely to be lower."]}}